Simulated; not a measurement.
{"film": "amorphous In–Ga–Zn oxide (In:Ga:Zn = 10:1:1)", "defect": "one added H", "method": "Plane-wave PAW DFT in VASP 6.6.1, with the potentials In_d, Ga_d_GW, Zn, O and H, at 450 eV, in a periodic amorphous cell of about 72 metal atoms, made self-consistent at the one k-point (¼, ¼, ¼). Each run begins with a rough one in PBEsol, which in a charged cell gives a BRMIX warning, as it starts from neutral atoms. Every run is a single point at a structure that r²SCAN relaxed in our DFT code, in a cell that a learned potential had quenched. A defect's structure is a minimum from a search about one site. It needn't be the lowest there, nor its charge the stable one. The cell has one defect for about 100 O, and a uniform background cancels any charge. Its O are matched to the perfect film's by the least movement, which also names any vacant site, and a distance from the defect is from the nearest of that site and its H. r²SCAN and LAK are meta-GGAs, and HSE06 is a screened hybrid. A quadrupole coupling, as NMR sees it, is C_Q = eQV_zz/h, where V_zz is the largest principal value in size of the electric field gradient at the nucleus, with the atoms at rest and no spin. η is that tensor's asymmetry, from 0 to 1, and near 1 the sign of C_Q means little. Q is 2.85783 for ²H, −25.58 for ¹⁷O, 772 for ¹¹⁵In, 107 for ⁷¹Ga and 122 for ⁶⁷Zn, in mb (Pyykkö, Mol. Phys. 116, 1328, 2018), the last good to 8%. The cores are frozen, so their polarisation is left out. The atoms described are any H, any hydroxyl's O, the nearest metal to any H on metal and, where electrons are trapped, the nearby metal or pair of metals whose spheres gain most s electrons in r²SCAN. Beside an H, those must also match the metals that hold the electrons in our DFT code. If that leaves no O or no metal, the most changed one is added, which is that within 4 Å whose 1s level the defect moves most, up or down. In, Ga and Zn count as bonded to O within 2.65, 2.35 and 2.5 Å, and to H within 2.45, 2.2 and 2.25, and H to O within 1.3.", "film's_making": "The film is modelled by 7 cubic, periodic and stoichiometric cells of 177 atoms, with no surface and no hydrogen of their own. A learned potential cooled each from a melt, at 30 K/ps from 1,900 to 700 K, at no pressure. Most compositions were cooled more slowly, but those like this one then tend to crystallise. 1 more of this film's cells was dropped for beginning to crystallise. r²SCAN relaxed the cells to zero pressure, though a cube keeps a shear stress of about 1 GPa, and aged them: it put a vacancy (neutral, and +2) or a proton at each O, or a hydride beside each metal atom, relaxed, undid that and relaxed again, and kept any form that was over 0.04 eV lower with no O–O or metal–metal bond. A wider search can still find lower ones. A sputtered or ALD film isn't made so, and its structure may differ.", "known_errors": "Against PySCF's r²SCAN with all electrons in 11 small molecules, the gradients at In, Ga and Zn were on average 10 to 12% too small with the usual potentials, and 2 to 4% with semicore ones, which free the next s and p shells. With either they were about 4% too small at O, and 3% too large at H. In four cells of amorphous InGaZnO₄, semicore potentials raised In's by 10%, Ga's by 9% and Zn's by 4%. No value here is corrected for that. In five defects' cells with the usual potentials, a cutoff of 600 eV or four k-points moved an element's in r²SCAN by under 1% on average. No larger cell was tried, and no second code has repeated a film.", "lab_check": "Against seven measured couplings of Zn, Ga and O in crystalline oxides and hydroxides, r²SCAN's median miss was 20%, which misses our bar of 15%, LAK's 20% and HSE06's 18%. r²SCAN's were 20 to 26% too small at three Ga, 43% at the one Zn, and up to 17% too large at three O. With semicore potentials, which we tried afterwards, its median miss was 18%. We found none at In or H, or in a film.", "series": "Quadrupole couplings: added H atoms in amorphous In–Ga–Zn oxide (In:Ga:Zn = 10:1:1)", "cell": {"name": "cell 5, site 78", "atoms_with_no_defect": "In60 Ga6 Zn6 O105", "side_Å": 13.35, "film's_density_g/cm³": 6.57}, "charge": "+1", "hydrogen_is": "a hydroxyl", "atoms_within_4_Å_of_the_defect_or_described_below,_by_their_numbers_in_this_cell,_xyz_in_Å": "H 177: 0.00 0.00 0.00; O 77: 0.73 -0.49 0.40; O 170: -1.23 1.08 -2.02; O 112: -2.05 -1.55 -0.59; In 15: 2.45 -0.52 -0.89; In 23: 0.00 -2.15 1.59; O 138: 0.52 2.08 1.61; O 76: 1.00 -1.19 -2.36; In 34: 1.96 0.58 2.06; Zn 68: -2.82 0.08 -1.20; O 72: 1.59 2.14 -1.60; In 31: -0.32 2.85 -1.28; O 144: -2.89 0.98 0.79; O 78: 0.48 -0.65 3.08; In 51: -1.49 2.02 2.09; In 20: -0.80 -2.51 -1.98; O 156: 0.33 -3.31 -0.16; O 153: 3.26 0.94 0.39; In 22: -0.25 0.09 -3.61; O 161: -2.02 -2.39 1.99; O 98: -1.67 3.35 0.29; O 141: 3.16 -2.21 0.22", "nuclei": [{"nucleus": "²H of atom 177", "is": "a hydroxyl's H", "neighbours_(and_how_many_O_each_metal_has)": "nearest O at 0.968 and 2.60 Å; its O has In at 2.15 Å (5 O), In at 2.16 Å (5 O), In at 2.33 Å (6 O)", "C_Q_MHz": {"r²SCAN": 0.293, "LAK": 0.294, "HSE06": 0.294}, "η": {"r²SCAN": 0.04, "LAK": 0.04, "HSE06": 0.04}}, {"nucleus": "¹⁷O of atom 77", "is": "a hydroxyl's O", "neighbours_(and_how_many_O_each_metal_has)": "In at 2.15 Å (5 O), In at 2.16 Å (5 O), In at 2.33 Å (6 O); H at 0.968 Å", "from_the_defect_Å": 0.97, "in_the_perfect_film": "In at 2.04 Å (6 O), In at 2.05 Å (5 O), In at 2.11 Å (6 O)", "moved_from_there_Å": 0.2, "in_the_perfect_film_in_r²SCAN": {"C_Q_MHz": -3.65, "η": 0.81}, "C_Q_MHz": {"r²SCAN": -6.98, "LAK": -7.28, "HSE06": -6.92}, "η": {"r²SCAN": 0.65, "LAK": 0.6, "HSE06": 0.68}}, {"nucleus": "¹¹⁵In of atom 23", "is": "the most changed metal within 4 Å", "neighbours": "O at 2.07, 2.09, 2.13, 2.16 and 2.17 Å; nearest metal Zn at 3.21 Å", "from_the_defect_Å": 2.67, "in_the_perfect_film": "O at 2.05, 2.09, 2.12, 2.15 and 2.27 Å; nearest metal Zn at 3.12 Å", "moved_from_there_Å": 0.13, "in_the_perfect_film_in_r²SCAN": {"C_Q_MHz": -169, "η": 0.22}, "C_Q_MHz": {"r²SCAN": -59, "LAK": -57, "HSE06": -62}, "η": {"r²SCAN": 0.9, "LAK": 0.95, "HSE06": 0.95}}], "other_atoms_within_4_Å": {"columns": "the atom (and its neighbours), its distance from the defect in Å, C_Q in MHz in the perfect film in r²SCAN, the same here in r²SCAN, LAK and HSE06, and η here in r²SCAN", "rows": ["O 170 (In3Zn) 2.60 2.13 -2.04 -1.89 -2.15 0.99", "O 112 (In2Zn) 2.63 4.22 3.87 3.57 4.09 0.07", "In 15 (5 O, was 6 O) 2.66 -314 238 235 249 0.19", "O 138 (In2Ga) 2.68 -4.18 -4.09 -3.86 -4.29 0.47", "O 76 (In4) 2.83 -1.17 -1.63 -1.51 -1.74 0.28", "In 34 (6 O) 2.90 132 180 179 188 0.98", "Zn 68 (5 O) 3.07 -26.4 -28.7 -29.3 -29.8 0.42", "O 72 (In3, was In4) 3.11 2.82 3.89 3.63 4.10 0.48", "In 31 (5 O) 3.14 160 153 151 162 0.24", "O 144 (In3Zn) 3.15 3.78 3.60 3.35 3.82 0.27", "O 78 (In2Ga, was In2GaZn) 3.19 -3.60 4.31 4.07 4.51 0.77", "In 51 (5 O) 3.27 198 207 204 221 0.70", "In 20 (6 O) 3.30 -153 -169 -167 -179 0.85", "O 156 (In4) 3.33 -1.37 -1.61 -1.55 -1.66 0.35", "O 153 (In3, was In4) 3.42 3.15 5.49 5.16 5.78 0.69", "In 22 (6 O) 3.62 153 130 128 137 0.23", "O 161 (In4) 3.71 -2.13 -2.26 -2.17 -2.37 0.43", "O 98 (In4) 3.76 1.76 1.86 1.69 2.00 0.47", "O 141 (In3) 3.87 6.01 5.10 4.69 5.41 0.88"]}, "run_times": ["r²SCAN ground state, with core levels and field gradients, in VASP, 2 runs (177 to 178 atoms): 698 to 831 s each on 16 vCPUs (AMD EPYC).", "LAK ground state, with core levels and field gradients, in VASP (178 atoms): 1,012 s on 16 vCPUs (AMD EPYC).", "HSE06 ground state, with core levels and field gradients, in VASP (178 atoms): 3,221 s on 16 vCPUs (Intel Xeon)."]}